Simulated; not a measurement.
{"material": "amorphous SiO₂/largely crystalline HfO₂ with an oxide layer of 75% B and 25% Ag", "family": "dipole layers between amorphous silica and largely crystalline hafnia", "design": {"dopant": "Ag", "codopant": "B", "share": 75}, "added_cations_1e14_per_cm2": {"Ag": 1.81, "B": 5.44}, "method": "Learned potentials made this structure. NEP89 quenched the two films, and PET-MAD relaxed them, and then, with every mass set to 25 u, melted the middle of the stack at 5000 K, held it at 3200 K for 4.5 ps, cooled it to 1400 K in 9 ps and then to 100 K, and relaxed it. r²SCAN at 500 eV (PAW, Γ point, dipole correction) then relaxed it for up to 12 steps, towards 0.12 eV/Å. Atoms tagged 0 stayed where the potentials put them, and those tagged 2 moved as one body. The undoped stacks' and crystalline oxides' values were calculated beforehand in the DFT code, with the same PAW files. A threshold shift is the vacuum step of a blank, which is the same stack with a layer of HfO₂, less this stack's.", "check_against_measurements": "This method missed its check: for six elements, differences between mean shifts were 0.32 V off, where 0.25 was allowed and predicting no change gives 0.44. That supports a large change's direction, and not its size. The other quantities are unchecked. No measured shift was compared for Ag. No measured shift was compared for B.", "limits": "There is no silicon channel, gate metal or fixed charge, and the layer was put at the interface by hand. The potentials have no explicit long-range electrostatics. PET-MAD's energies favour large dipoles more than r²SCAN's do, so it probably exaggerates differences between layers. The slab's free faces can set its gap. The melt's height is fixed by an assumed volume for each oxide, which the added thickness mostly repeats.", "note": "This is one small glass. Its step scatters from glass to glass by 0.6 to 1.2 V, depending on the layer, so only the mean of many is a prediction. A state's shares are as the DFT code divides it among the atoms, and another division would give other shares.", "zero_of_the_shifts": "The blank only adds HfO₂ to HfO₂, which should shift nothing, yet its vacuum step lies 0.26 ± 0.05 V from that of the stack with no layer, for an unknown cause. So the zero of these shifts is unsure by about that much, and those from the blank were mostly more negative than the measured ones.", "threshold_shift_of_all_cells_V": {"mean": -0.613, "standard_error": 0.095, "cells": 127, "mean_from_the_stack_with_no_layer": -0.352}, "r2SCAN": {"vacuum_step_hafnia_less_silica_eV": 0.621, "slab_gap_eV": 1.408, "highest_filled_state_shares": {"O": 0.38, "Si": 0.02, "Hf": 0.01, "B": 0.0, "Ag": 0.59}, "lowest_empty_state_shares": {"O": 0.51, "Si": 0.1, "Hf": 0.0, "B": 0.0, "Ag": 0.39}, "threshold_shift_V": -2.121, "largest_force_left_eV_per_angstrom": 0.461, "dopants": {"Ag": {"effective_coordination_number": 3.08, "oxygen_bond_angstrom": 2.336, "share_of_its_oxygens_on_Si": 0.83, "share_of_its_oxygens_on_Hf": 0.17}, "B": {"effective_coordination_number": 2.94, "oxygen_bond_angstrom": 1.373, "share_of_its_oxygens_on_Si": 0.18, "share_of_its_oxygens_on_Hf": 0.82}}, "Si_O_Si_bridges": 45, "oxygens_on_one_Si": 6, "O_O_bonds": 0}, "structure_from_the_learned_potentials": {"cell_angstrom": [10.5, 10.5, 29.0], "elements": "O Si O O O O Si O O O Si O O O Si O O Si O Si O Si O O O Si O Si Si O Si Si O O O O Si O O O O O Si O O O O O Si Si Si Si O O O O O O O O Si O O Si Si Si O O Si O Si O O Hf O Hf Hf Hf Hf O Hf O Hf Hf O O Hf O Hf O Hf O Hf O O Hf O O O Hf O Hf O O O O O O O O O O Hf O O O O O O O O O O O Hf Hf Hf O Hf O O Hf O O O O Hf O Hf O Hf O O O O B O O O O Ag B B O O Ag O B O O B B", "tags": "010100001001101001000101011101000010001111011110110101011011111010010011112211221221121212112222111112212221122121222111122212211112121112222121111111111111111111", "positions_angstrom": [[2.121, 7.28, 5.362], [6.801, 8.894, 9.973], [10.264, 1.556, 8.097], [2.624, 1.921, 12.035], [2.691, 8.242, 7.851], [8.355, 8.876, 6.916], [4.831, 10.38, 6.245], [0.05, 10.174, 6.136], [6.666, 0.175, 12.547], [6.27, 8.581, 8.484], [0.687, 0.964, 6.873], [4.065, 10.322, 12.49], [1.534, 2.718, 9.963], [10.127, 7.461, 5.733], [1.52, 8.11, 11.453], [0.096, 8.623, 8.148], [5.405, 4.219, 6.511], [5.293, 4.632, 10.117], [1.073, 3.748, 7.701], [0.381, 2.865, 8.856], [3.674, 9.359, 5.667], [8.269, 3.551, 10.622], [3.021, 3.514, 5.838], [8.138, 8.081, 10.521], [0.8, 4.905, 5.378], [7.603, 4.251, 13.321], [7.304, 5.79, 13.785], [2.946, 0.411, 11.534], [0.868, 6.426, 5.945], [6.22, 3.473, 13.279], [1.425, 3.586, 6.126], [3.498, 0.993, 8.468], [4.831, 1.484, 5.771], [4.603, 10.494, 7.838], [7.233, 10.472, 9.991], [6.742, 6.724, 6.754], [9.913, 8.779, 6.686], [4.023, 2.496, 8.07], [1.779, 9.742, 11.414], [2.379, 4.642, 11.712], [9.119, 10.145, 11.76], [8.48, 4.48, 11.9], [6.857, 8.356, 6.998], [4.786, 5.719, 11.251], [2.695, 7.283, 12.163], [6.783, 3.956, 10.051], [4.171, 3.444, 10.349], [1.055, 6.288, 7.564], [3.437, 5.818, 12.167], [8.258, 6.947, 14.336], [1.317, 7.613, 8.454], [9.001, 8.494, 11.875], [0.813, 2.128, 5.723], [9.805, 6.47, 14.421], [2.126, 0.716, 7.615], [3.42, 0.617, 10.001], [0.006, 7.928, 11.96], [6.137, 9.443, 6.002], [8.243, 2.028, 11.184], [1.487, 7.41, 9.996], [5.48, 9.558, 12.491], [9.535, 3.55, 9.544], [8.63, 3.572, 14.354], [5.452, 5.758, 7.125], [7.77, 0.547, 11.428], [3.242, 7.932, 6.333], [4.287, 6.706, 6.518], [5.643, 8.712, 11.101], [4.372, 2.923, 6.527], [5.309, 5.519, 8.731], [2.705, 3.21, 11.028], [8.222, 8.137, 13.207], [7.726, 8.466, 19.259], [6.338, 3.574, 19.425], [2.631, 3.403, 21.617], [4.382, 4.817, 22.103], [4.343, 5.704, 17.953], [0.848, 0.329, 18.293], [4.381, 10.064, 22.117], [6.136, 5.929, 21.823], [6.45, 7.072, 19.918], [9.63, 3.399, 21.621], [0.881, 4.814, 22.103], [2.812, 8.44, 19.491], [0.965, 6.688, 16.105], [2.631, 0.677, 21.821], [0.884, 5.872, 18.154], [4.38, 8.69, 23.588], [1.895, 8.532, 16.334], [7.877, 3.442, 23.576], [6.807, 8.551, 17.047], [4.272, 10.016, 19.961], [9.632, 2.148, 23.205], [2.63, 8.651, 21.633], [4.378, 3.445, 23.574], [0.882, 10.062, 22.117], [5.406, 8.59, 13.768], [7.424, 5.197, 19.958], [1.114, 2.224, 19.195], [9.894, 2.897, 15.651], [9.455, 0.077, 18.913], [7.883, 4.815, 22.107], [0.881, 6.249, 23.634], [7.676, 7.442, 15.725], [4.382, 1.006, 23.633], [6.128, 3.404, 21.619], [6.129, 8.652, 21.633], [0.928, 4.46, 19.884], [5.603, 4.066, 17.655], [0.882, 1.005, 23.635], [0.884, 3.443, 23.574], [3.471, 7.701, 14.882], [2.632, 7.396, 23.212], [2.697, 4.439, 18.045], [7.887, 6.248, 23.637], [9.631, 0.672, 21.826], [6.133, 0.677, 21.823], [1.11, 7.236, 19.704], [7.448, 2.052, 19.579], [10.402, 3.891, 17.868], [1.098, 9.758, 20.021], [9.633, 5.927, 21.819], [9.629, 8.648, 21.632], [4.381, 6.25, 23.632], [7.878, 0.911, 17.984], [7.88, 10.062, 22.119], [6.132, 2.153, 23.204], [9.608, 6.669, 18.307], [2.98, 3.184, 19.548], [0.8, 1.296, 16.514], [0.05, 1.422, 14.368], [2.632, 2.153, 23.203], [2.747, 7.147, 17.791], [2.63, 5.929, 21.818], [0.472, 4.571, 15.339], [2.614, 9.766, 17.837], [9.852, 8.369, 19.271], [7.882, 1.003, 23.638], [9.633, 7.395, 23.212], [0.882, 8.69, 23.588], [6.133, 7.398, 23.214], [4.464, 4.54, 19.992], [7.877, 8.689, 23.59], [6.107, 6.802, 17.992], [3.766, 5.585, 13.717], [4.89, 0.456, 19.133], [4.422, 7.168, 19.785], [8.391, 2.339, 16.816], [4.315, 5.75, 15.961], [0.27, 8.945, 17.491], [10.398, 10.472, 9.874], [4.685, 8.471, 14.922], [3.828, 6.289, 14.863], [4.432, 1.806, 19.258], [7.965, 9.992, 16.618], [5.847, 3.68, 15.446], [1.407, 9.98, 15.054], [0.216, 5.878, 15.244], [5.896, 0.106, 18.295], [5.064, 8.927, 16.104], [0.768, 0.684, 15.224], [0.463, 3.467, 18.995]]}, "structure_after_r2SCAN": {"cell_angstrom": [10.5, 10.5, 29.0], "elements": "O Si O O O O Si O O O Si O O O Si O O Si O Si O Si O O O Si O Si Si O Si Si O O O O Si O O O O O Si O O O O O Si Si Si Si O O O O O O O O Si O O Si Si Si O O Si O Si O O Hf O Hf Hf Hf Hf O Hf O Hf Hf O O Hf O Hf O Hf O Hf O O Hf O O O Hf O Hf O O O O O O O O O O Hf O O O O O O O O O O O Hf Hf Hf O Hf O O Hf O O O O Hf O Hf O Hf O O O O B O O O O Ag B B O O Ag O B O O B B", "tags": "010100001001101001000101011101000010001111011110110101011011111010010011112211221221121212112222111112212221122121222111122212211112121112222121111111111111111111", "positions_angstrom": [[2.121, 7.28, 5.362], [6.858, 8.883, 9.958], [10.264, 1.556, 8.097], [2.661, 1.902, 12.012], [2.691, 8.242, 7.851], [8.355, 8.876, 6.916], [4.831, 10.38, 6.245], [0.05, 10.174, 6.136], [6.722, 0.203, 12.496], [6.27, 8.581, 8.484], [0.687, 0.964, 6.873], [4.129, 10.331, 12.453], [1.55, 2.757, 9.962], [10.127, 7.461, 5.733], [1.578, 8.059, 11.472], [0.096, 8.623, 8.148], [5.405, 4.219, 6.511], [5.316, 4.66, 10.152], [1.073, 3.748, 7.701], [0.381, 2.865, 8.856], [3.674, 9.359, 5.667], [8.327, 3.573, 10.665], [3.021, 3.514, 5.838], [8.186, 8.051, 10.494], [0.8, 4.905, 5.378], [8.141, 4.119, 13.505], [8.049, 5.618, 14.13], [2.971, 0.393, 11.542], [0.868, 6.426, 5.945], [6.719, 3.421, 13.588], [1.425, 3.586, 6.126], [3.498, 0.993, 8.468], [4.831, 1.484, 5.771], [4.603, 10.494, 7.838], [7.327, 10.446, 9.952], [6.742, 6.724, 6.754], [9.913, 8.779, 6.686], [4.023, 2.496, 8.07], [1.828, 9.697, 11.437], [2.445, 4.603, 11.84], [9.168, 10.102, 11.752], [8.682, 4.447, 11.94], [6.857, 8.356, 6.998], [4.806, 5.719, 11.3], [2.716, 7.224, 12.224], [6.823, 4.023, 10.144], [4.184, 3.468, 10.344], [1.055, 6.288, 7.564], [3.501, 5.78, 12.297], [8.46, 7.09, 14.534], [1.317, 7.613, 8.454], [9.048, 8.441, 11.864], [0.813, 2.128, 5.723], [10.019, 7.155, 15.01], [2.126, 0.716, 7.615], [3.399, 0.587, 9.986], [0.053, 7.875, 11.932], [6.137, 9.443, 6.002], [8.301, 2.015, 11.126], [1.549, 7.406, 9.989], [5.546, 9.582, 12.453], [9.538, 3.568, 9.512], [9.322, 3.3, 14.204], [5.452, 5.758, 7.125], [7.846, 0.536, 11.394], [3.242, 7.932, 6.333], [4.287, 6.706, 6.518], [5.693, 8.726, 11.071], [4.372, 2.923, 6.527], [5.309, 5.519, 8.731], [2.723, 3.215, 11.051], [8.3, 8.026, 13.183], [8.449, 8.694, 19.938], [6.972, 3.791, 19.658], [3.3, 3.56, 21.878], [5.05, 4.974, 22.364], [4.923, 5.886, 18.069], [1.485, 0.521, 18.549], [5.05, 10.222, 22.377], [6.804, 6.086, 22.084], [7.072, 7.31, 20.172], [10.298, 3.556, 21.882], [1.55, 4.972, 22.364], [3.44, 8.585, 19.773], [1.447, 6.896, 16.397], [3.299, 0.834, 22.081], [1.395, 6.067, 18.416], [5.048, 8.848, 23.849], [2.523, 8.737, 16.614], [8.546, 3.599, 23.837], [6.822, 8.88, 17.009], [4.928, 10.167, 20.21], [10.3, 2.306, 23.466], [3.299, 8.808, 21.894], [5.046, 3.602, 23.835], [1.551, 10.22, 22.377], [5.516, 8.612, 13.712], [8.037, 5.404, 20.166], [1.727, 2.404, 19.46], [10.456, 3.054, 15.777], [10.05, 0.258, 19.091], [8.552, 4.972, 22.367], [1.549, 6.406, 23.895], [7.393, 7.675, 15.565], [5.05, 1.163, 23.894], [6.797, 3.562, 21.88], [6.797, 8.81, 21.894], [1.591, 4.628, 20.156], [6.276, 4.359, 17.878], [1.55, 1.162, 23.896], [1.552, 3.601, 23.835], [3.699, 7.68, 14.917], [3.3, 7.553, 23.473], [3.332, 4.641, 18.289], [8.555, 6.406, 23.898], [10.3, 0.829, 22.086], [6.802, 0.834, 22.084], [1.739, 7.398, 19.943], [7.929, 2.153, 19.635], [10.984, 4.08, 18.183], [1.701, 9.938, 20.284], [10.301, 6.084, 22.08], [10.298, 8.806, 21.892], [5.05, 6.407, 23.893], [8.449, 0.965, 18.12], [8.548, 10.22, 22.379], [6.8, 2.31, 23.464], [10.159, 6.89, 18.608], [3.6, 3.369, 19.806], [1.372, 1.524, 16.775], [0.985, 1.752, 14.552], [3.301, 2.311, 23.463], [3.399, 7.36, 17.998], [3.298, 6.086, 22.079], [0.392, 4.99, 15.656], [3.244, 9.976, 18.14], [10.462, 8.591, 19.593], [8.55, 1.161, 23.899], [10.301, 7.552, 23.473], [1.55, 8.848, 23.849], [6.802, 7.555, 23.475], [5.113, 4.661, 20.234], [8.545, 8.846, 23.851], [6.601, 7.282, 18.186], [3.93, 5.559, 13.83], [5.388, 0.59, 19.281], [5.027, 7.328, 20.1], [8.99, 2.331, 16.875], [4.703, 5.858, 16.057], [0.927, 9.147, 17.76], [10.516, 10.5, 9.935], [4.796, 8.561, 14.865], [4.107, 6.298, 14.964], [4.918, 1.921, 19.39], [8.408, 9.899, 16.895], [6.422, 3.687, 15.74], [2.127, 10.232, 15.344], [0.412, 6.328, 15.66], [6.326, 0.211, 18.342], [5.042, 9.231, 15.988], [1.537, 0.957, 15.481], [1.082, 3.642, 19.287]]}, "run_times": ["melt and quench of 2 cells with the learned potential PET-MAD, 64 runs (162 atoms): 2,825 to 5,617 s each on 4 vCPUs (AMD EPYC, Intel Xeon).", "r²SCAN relaxation, 127 runs (162 atoms): 125 to 1,172 s each on 16 vCPUs (AMD EPYC, Intel Xeon).", "HSE06 single point, 4 runs (162 atoms): 470 to 717 s each on 16 vCPUs (AMD EPYC, Intel Xeon)."]}